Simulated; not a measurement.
{"material": "amorphous Si₈₀Ca₂₀ oxynitride with 44% N", "nominal_atomic_percent": {"Ca": 8.08, "N": 26.23, "O": 33.38, "Si": 32.32}, "how_its_cells_were_made": "The learned potential PET-MAD-S 1.6 cooled 6 melts of about 99 atoms (starting temperature 3700 to 4200 K) at 82 to 92 K/ps, with its pressure corrected to DFT's, to 45% of their starting temperature, and then to 300 K in a few ps. VASP, in r²SCAN+rVV10 without spin, then relaxed each glass's atoms and volume at 0 K. Springs kept the hot anions from pairing. So fast a quench leaves more disorder than a real glass has, and the composition may really crystallise or unmix.", "cells": 6, "density": {"method": "The volume that VASP's r²SCAN+rVV10 gave after the learned potential's quench.", "known_error": "It was 4% from the measured density (root mean square) in 45 oxide glasses and dense films.", "g_per_cm3": 2.8}, "thermal_conductivity": {"method": "Calculated by the harmonic theory of Allen and Feldman, in r²SCAN+rVV10 without spin, by our plane-wave PAW DFT code. That relaxed each cell's atoms again at its volume, to 0.003 eV/Å, and found its force constants by perturbation theory, at 500 eV and Γ. They were interpolated to 4×4×4 wavevectors, with the long-ranged forces of the Born charges. A mode's diffusivity sums its couplings to the others by the heat flux, and we gave that sum's delta function a Gaussian's standard deviation of 1.5 to 1.6 meV, which is four spacings of the lower half of the modes. The modes have Bose–Einstein statistics, and the structure is frozen at every temperature. Anharmonicity, the long free paths of sound waves, any electrons' heat and a film's interfaces are left out.", "known_error": "It usually reads low, and it failed its check on films. For about 55 bulk oxide glasses at room temperature, it gave a median 0.8 of the measured value, and 0.65 to 1.1 for eight in ten. About a quarter of those were measured as diffusivities, which we multiplied by our own heat capacities. For 19 oxide and nitride films the median was 0.8 too, but that range was 0.5 to 1.6, and it predicted the changes between one laboratory's films no better than assuming none. In–Zn and In–Ga–Zn oxides read 0.45 to 0.75, and no oxide of Hf or Zr could be checked. Other temperatures are nearly unchecked, and the cold values can be much lower still, as Si₃N₄'s was at 100 K.", "numerical_tests": "In tests on three to fourteen oxide cells each, other k-points, a higher cutoff or HSE06 moved the value at 300 K by under 2%. Twice the atoms moved Al₂O₃'s by 2%, and SiO₂'s by −1 ± 8%. VASP's force constants, with our own sum, agreed within 3% in two cells.", "at_300_k_w_per_m_k": 0.995, "its_standard_error_over_the_cells": 0.03, "by_cell_at_300_k_w_per_m_k": {"1": 0.894, "2": 1.07, "3": 1.04, "4": 0.946, "5": 1.03, "6": 0.984}, "thermal_diffusivity_at_300_k_mm2_per_s": 0.501, "by_temperature_w_per_m_k": {"100 K": 0.434, "150 K": 0.645, "200 K": 0.798, "250 K": 0.911, "300 K": 0.995, "400 K": 1.11, "500 K": 1.18, "600 K": 1.22}}, "minimum_thermal_conductivity": {"method": "Cahill and Pohl's formula, for comparison, with the speeds of sound from Voigt's averages of VASP's r²SCAN+rVV10 elastic constants. For those a learned potential proposed how the ions follow a strain.", "known_error": "For about 75 oxides and nitrides, the value at 300 K was a median 1.0 times the measured one, and 0.7 to 1.6 for eight in ten. Such cells' Young's moduli average about a fifth under the measured ones, so the speeds are probably a tenth low.", "longitudinal_and_transverse_speeds_km_per_s": [7.5, 4.27], "at_300_k_w_per_m_k": 1.3, "at_high_temperature_w_per_m_k": 1.6}, "thermodynamics": {"method": "Our harmonic sums over the same r²SCAN+rVV10 modes of our DFT code, at constant volume.", "known_error": "They weren't checked against measurements. They leave out anharmonicity, expansion, the glass transition and the configurational entropy.", "heat_capacity_j_per_g_k": {"100 K": 0.228, "150 K": 0.379, "200 K": 0.508, "250 K": 0.617, "300 K": 0.708, "400 K": 0.843, "500 K": 0.932, "600 K": 0.991}, "vibrational_entropy_at_300_k_j_per_k_and_mole_of_atoms": 13.3, "zero_point_energy_mev_per_atom": 100.0}, "vibrations": {"method": "Our sums over the same harmonic r²SCAN+rVV10 modes and Allen–Feldman diffusivities of our DFT code, with the cells pooled. A participation ratio is 1 where all atoms share a mode's energy equally.", "known_error": "They weren't checked against measurements. In four cells of various glasses, VASP's wavenumbers agreed within about 5 cm⁻¹ (root mean square). So small a cell describes the lowest band poorly, and overstates a localised mode's participation ratio.", "columns": ["per cent of the modes", "their mean diffusivity in mm²/s", "per cent of the conductivity at 300 K", "their mean participation ratio at Γ", "per cent of the infrared intensity at Γ, by the Born charges of every cell"], "by_wavenumber_per_cm": {"0 to 100": [3.5, 0.998, 11.5, 0.21, 0.3], "100 to 200": [11.7, 0.688, 25.4, 0.33, 1.7], "200 to 300": [13.3, 0.575, 22.4, 0.43, 2.8], "300 to 400": [13.2, 0.505, 17.5, 0.49, 4.4], "400 to 500": [11.7, 0.405, 10.9, 0.46, 7.9], "500 to 600": [7.3, 0.302, 4.3, 0.39, 5.4], "600 to 700": [6.7, 0.257, 2.7, 0.32, 4.5], "700 to 800": [7.3, 0.209, 1.9, 0.27, 12.0], "800 to 900": [7.2, 0.179, 1.2, 0.21, 18.6], "900 to 1000": [7.3, 0.209, 1.1, 0.19, 22.4], "1000 to 1100": [6.2, 0.249, 0.9, 0.17, 11.6], "1100 to 1200": [3.5, 0.211, 0.3, 0.09, 6.1], "1200 to 1300": [1.0, 0.094, 0.0, 0.03, 2.3]}}, "dielectric_response": {"method": "Perturbation theory in r²SCAN+rVV10 by our DFT code, on a shifted 2×2×2 mesh, with the ions' part from the harmonic modes at Γ. One soft mode can dominate that part in a cell, so these are medians over every cell.", "known_error": "These weren't themselves checked against measurements. In 356 oxide cells both constants were a median 2% above those of a method in VASP, whose static constant erred by about 25% against measured oxides. That one was 1.6 to 1.8 times too high for five of nine films with much La or Zr, and only 0.4 to 0.6 of the four highest measured constants, those of Nb₂O₅, SrTa₂O₆, LaLuO₃ and a bismuth borate.", "electronic_dielectric_constant": 3.12, "static_dielectric_constant": 7.75, "mean_born_charges_e": {"Ca": 2.42, "N": -2.23, "O": -1.88, "Si": 3.14}}, "run_times": ["r²SCAN+rVV10 relaxation, perturbation theory with a field and Allen–Feldman sums in our DFT code, 6 runs (99 atoms): 348 to 463 s each on 16 vCPUs (AMD EPYC)."]}